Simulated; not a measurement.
{"formula": "Zr3CoAu", "space_group": "C2/m", "property": "electric field gradients and quadrupole couplings", "method": {"name": "r²SCAN", "program": "dft", "known_error": "These runs use's own PAW data, which differ from the ground state's."}, "notes": ["The gradients are for atoms at rest. Vzz is the tensor's principal value of largest size. A coupling is the size of eQVzz/h, for the isotope's tabulated quadrupole moment Q (Stone, IAEA, INDC(NDS)-0833, 2021). A site's number counts its element's sites in the structure's order.", "Spin–orbit coupling is left out, which can move the gradients at and beside Au. In our tests it moved some heavy elements' by next to nothing, and Bi's in Bi₂Se₃ by over half.", "The remaining notes are on the crystal's structure and ground state.", "r²SCAN puts the magnetic metals Cr, Fe and Co too low in energy beside many of their compounds, so one that has been made can seem unstable, most of all where that element is among its competing phases."], "caution": "Some of these results are doubtful; see the notes after them.", "values": {"sites": {"Zr1": {"Vzz_1e21_V_per_m2": 13.0, "asymmetry": 0.01, "isotope": "91Zr", "quadrupole_coupling_size_MHz": 55.5, "highest_NQR_line_MHz": 16.6}, "Zr2": {"Vzz_1e21_V_per_m2": -4.23, "asymmetry": 0.65, "isotope": "91Zr", "quadrupole_coupling_size_MHz": 18.0, "highest_NQR_line_MHz": 5.05}, "Zr3": {"Vzz_1e21_V_per_m2": 3.26, "asymmetry": 0.11, "isotope": "91Zr", "quadrupole_coupling_size_MHz": 13.9, "highest_NQR_line_MHz": 4.15}, "Co": {"Vzz_1e21_V_per_m2": 7.58, "asymmetry": 0.4, "isotope": "59Co", "quadrupole_coupling_size_MHz": 76.9, "highest_NQR_line_MHz": 16.2}, "Au": {"Vzz_1e21_V_per_m2": 4.82, "asymmetry": 0.61, "Vzz_axis": "at 90° to its shortest bond (to Au)", "isotope": "197Au", "quadrupole_coupling_size_MHz": 63.7, "highest_NQR_line_MHz": 33.8}}}, "structure": {"cell": {"a": 9.205, "b": 6.16, "c": 7.801, "beta": 116.38}, "sites": [["Zr", "4i", 0.0259, 0, 0.224], ["Zr", "4i", 0.2928, 0, 0.6993], ["Zr", "4i", 0.3094, 0, 0.1159], ["Co", "4g", 0, 0.2983, 0], ["Au", "4h", 0, 0.2807, 0.5]], "relaxed_in": "r²SCAN", "starting_structure": "a calculated one from the Alexandria database"}, "ground_state": {"method": "r²SCAN", "program": "dft", "energy_above_hull_meV_per_atom": 132, "magnetic_order": "none"}, "notes_on_the_results": {"notes": ["By Löwdin's projections in the DFT code, Au's d orbitals hold 9.55 electrons, and dxy + dx²−y² − (dxz + dyz)/2 − dz² is −0.01, with z along the axis of Vzz. These counts move charge from anions to cations, so they compare only between sites with like neighbours, and to about 0.03 electron. A positive imbalance makes Vzz more positive, but uneven p orbitals, which aren't counted, often outweigh it.", "The gradient at Au is less sure than the known error says. Those of linear gold(I) were 11 to 38% too small, and those of square-planar gold(III) up to 1.9 mm/s off, most of all where the measured one is near zero.", "At Zr1, Zr2, Zr3 and Co, a coarser mesh of k-points may change the gradient by up to a quarter, or by 0.04 × 10²¹ V/m² where it is small."]}, "run_times": {"this_property": ["r²SCAN single point with electric field gradients (10 atoms, 2,160 k-points): 2.0 min on 16 vCPUs (Intel Xeon).", "r²SCAN single point with electric field gradients on a coarser k-mesh as a check (10 atoms, 945 k-points): 2.1 min on 4 vCPUs (Intel Xeon).", "r²SCAN single point (10 atoms, 432 k-points): 25 s on 16 vCPUs (Intel Xeon).", "Together these used 47 vCPU-minutes."]}}